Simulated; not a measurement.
{"formula": "EuAuP", "space_group": "P6_3/mmc", "property": "Mössbauer parameters", "of": {"nucleus": "151Eu"}, "method": {"name": "r²SCAN", "program": "dft", "known_error": "In our tests its isomer shifts missed 26 measured ones by 1.3 mm/s on average, of a range of 14."}, "notes": ["The parameters are for atoms at rest. Velocities are for the γ ray of 21.54 keV. The coupling is eQVzz, for the ground level's tabulated quadrupole moment Q of +903 mb (Stone, IAEA, INDC(NDS)-0833, 2021).", "The isomer shift is against EuF₃, from the density at the nucleus by a straight line that is fitted to the measured shifts of 26 sites. It spreads the shifts of Eu(II) about half as widely again as they are measured. For Eu(III) it has held only in oxides and a fluoride. Beside Cl and Br, r²SCAN left that ion partly divalent, and its shift 4 mm/s too low. We haven't compared this nucleus's calculated couplings with measured ones.", "Spin–orbit coupling is left out, which can move the gradients at and beside Eu and Au. In our tests it moved some heavy elements' by next to nothing, and Bi's in Bi₂Se₃ by over half.", "The gradients are those of the magnetic state, whose order, uneven filling of the orbitals or slight distortion can give a site a gradient or an asymmetry that the structure's symmetry forbids.", "In a metal, Eu that is really trivalent or of intermediate valence can come out too nearly divalent, with a shift that is several mm/s too low.", "The remaining notes are on the crystal's structure and ground state.", "r²SCAN puts Eu's filled 4f levels too high, which narrows the gap of a compound of divalent Eu or closes it, and its volume can be 5% too small.", "r²SCAN can choose the wrong magnetic order in a metal."], "caution": "The crystal's structure or ground state is in some doubt; see the notes after the results.", "structure": {"cell": {"a": 4.292, "c": 8.288}, "sites": [["Eu", "2a", 0, 0, 0], ["Au", "2c", "1/3", "2/3", 0.25], ["P", "2d", "1/3", "2/3", 0.75]], "relaxed_in": "r²SCAN", "starting_structure": "a measured one from the Crystallography Open Database"}, "values": {"sites": {"Eu": {"isomer_shift_mm_per_s": -10.7, "quadrupole_coupling_mm_per_s": -2.24, "Vzz_1e21_V_per_m2": -1.78, "asymmetry": 0, "Vzz_axis": "along c"}}}, "ground_state": {"method": "r²SCAN", "program": "dft", "energy_above_hull_meV_per_atom": 0, "magnetic_order": "ferromagnetic"}, "notes_on_the_results": {"notes": ["No hyperfine field is given, since in our tests at Eu and Gd its contact part was 3 to 8 times the whole measured field.", "The remaining notes are on the crystal's structure and ground state.", "Spin–orbit coupling takes the ground state's density of states at the Fermi level from 0.23 to 0.55 per eV per atom. So large a change may come from a sharp peak, and is then unreliable."]}, "run_times": {"this_property": ["r²SCAN single point with electric field gradients, 2 runs (6 atoms, spin-polarised): 23 s (1,800 k-points) and 37 s (3,610 k-points) on 16 vCPUs (AMD EPYC)."]}}